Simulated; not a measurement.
{"material": "amorphous SiO₂/largely crystalline HfO₂ with an oxide layer of 75% Pm and 25% Lu", "family": "dipole layers between amorphous silica and largely crystalline hafnia", "design": {"dopant": "Pm", "codopant": "Lu", "share": 25}, "added_cations_1e14_per_cm2": {"Lu": 1.81, "Pm": 5.44}, "method": "Learned potentials made this structure. NEP89 quenched the two films, and PET-MAD relaxed them, and then, with every mass set to 25 u, melted the middle of the stack at 5000 K, held it at 3200 K for 4.5 ps, cooled it to 1400 K in 9 ps and then to 100 K, and relaxed it. r²SCAN in our DFT code at 500 eV (PAW, Γ point, dipole correction) then relaxed it for up to 12 steps, towards 0.12 eV/Å. Atoms tagged 0 stayed where the potentials put them, and those tagged 2 moved as one body. The undoped stacks' and crystalline oxides' values were calculated beforehand in our DFT code, with the same PAW files. A threshold shift is the vacuum step of a blank, which is the same stack with a layer of HfO₂, less this stack's. The learned potential is poor for open 4f shells, so it melted La in place of Pm, and only the DFT relaxation tells the two apart. There Pm is trivalent, with its 4f electrons held in the core, so their levels are left out of the gap.", "check_against_measurements": "This method missed its check: for six elements, differences between mean shifts were 0.32 V off, where 0.25 was allowed and predicting no change gives 0.44. That supports a large change's direction, and not its size. The other quantities are unchecked. No measured shift was compared for Lu. No measured shift was compared for Pm.", "limits": "There is no silicon channel, gate metal or fixed charge, and the layer was put at the interface by hand. The potentials have no explicit long-range electrostatics. PET-MAD's energies favour large dipoles more than r²SCAN's do, so it probably exaggerates differences between layers. The slab's free faces can set its gap. The melt's height is fixed by an assumed volume for each oxide, which the added thickness mostly repeats.", "note": "This is one small glass. Its step scatters from glass to glass by 0.6 to 1.2 V, depending on the layer, so only the mean of many is a prediction. A state's shares are as our DFT code divides it among the atoms, and another division would give other shares.", "caution": "Some of these results are doubtful; see the notes after them.", "zero_of_the_shifts": "The blank only adds HfO₂ to HfO₂, which should shift nothing, yet its vacuum step lies 0.26 ± 0.05 V from that of the stack with no layer, for an unknown cause. So the zero of these shifts is unsure by about that much, and those from the blank were mostly more negative than the measured ones.", "threshold_shift_of_all_cells_V": {"mean": -0.465, "standard_error": 0.071, "cells": 128, "mean_from_the_stack_with_no_layer": -0.201}, "r2SCAN": {"vacuum_step_hafnia_less_silica_eV": -0.889, "slab_gap_eV": 3.544, "highest_filled_state_shares": {"Si": 0.0, "O": 0.94, "Hf": 0.05, "Pm": 0.0, "Lu": 0.0}, "lowest_empty_state_shares": {"Si": 0.0, "O": 0.43, "Hf": 0.56, "Pm": 0.0, "Lu": 0.0}, "threshold_shift_V": -0.272, "largest_force_left_eV_per_angstrom": 0.111, "dopants": {"Lu": {"effective_coordination_number": 5.95, "oxygen_bond_angstrom": 2.234, "share_of_its_oxygens_on_Si": 0.43, "share_of_its_oxygens_on_Hf": 0.5}, "Pm": {"effective_coordination_number": 5.2, "oxygen_bond_angstrom": 2.371, "share_of_its_oxygens_on_Si": 0.5, "share_of_its_oxygens_on_Hf": 0.54}}, "Si_O_Si_bridges": 40, "oxygens_on_one_Si": 16, "O_O_bonds": 0}, "structure_from_the_learned_potentials": {"cell_angstrom": [10.5, 10.5, 30.0], "elements": "Si Si O O Si O Si O Si Si O O O O O O Si O O Si O O Si O O O O O Si O O O O Si O O Si Si O O Si O Si Si O O Si Si O O O O O O Si O O O O O O O Si O O Si O Si Si O O Si O O O O O O Hf O Hf O O O Hf O O O O O O O Hf O O Hf O O O Hf O Hf Hf Hf Hf O Hf O Hf Hf O Hf O O O O O Hf O O Hf Hf O O Hf Hf O O O O O O O O O Hf Hf O O O Hf O Hf Hf Pm Lu Pm Lu O O Pm Pm O O O O O O Pm Pm O O O O", "tags": "01010000111000011101111001001111111001100001110001010110001110011110111022211112211121111122122211112122122121122121211221212111121112221121111211111111111111111111", "positions_angstrom": [[4.026, 0.804, 6.313], [8.208, 2.861, 12.349], [7.85, 9.579, 5.467], [7.394, 6.748, 10.141], [6.425, 9.243, 6.225], [7.815, 1.216, 8.681], [9.622, 6.257, 6.142], [5.628, 2.714, 8.961], [7.186, 2.41, 14.988], [1.727, 3.247, 10.359], [0.421, 4.195, 9.988], [0.784, 2.546, 5.622], [5.471, 4.987, 5.674], [0.204, 5.222, 5.442], [9.85, 6.064, 7.761], [3.647, 6.072, 12.324], [7.226, 2.551, 9.413], [2.307, 9.954, 9.733], [6.724, 6.075, 7.734], [6.921, 5.544, 9.218], [7.743, 4.105, 9.141], [3.237, 3.986, 10.174], [0.713, 2.758, 13.268], [9.876, 7.841, 5.796], [8.093, 5.905, 5.633], [5.788, 4.489, 18.557], [2.8, 4.302, 5.562], [1.184, 4.244, 7.635], [0.609, 8.302, 14.392], [4.852, 10.175, 10.881], [1.52, 6.34, 9.2], [1.947, 1.988, 9.415], [1.214, 9.687, 15.074], [4.58, 3.897, 9.238], [5.429, 5.15, 9.882], [3.598, 0.368, 7.847], [8.024, 10.09, 8.591], [8.274, 7.939, 10.845], [6.524, 3.862, 15.379], [4.524, 2.376, 6.157], [1.084, 0.961, 5.926], [5.212, 10.276, 5.841], [9.383, 9.387, 6.037], [2.324, 0.358, 14.43], [1.382, 2.679, 20.196], [4.236, 8.102, 9.174], [1.238, 4.073, 6.023], [2.177, 0.593, 8.636], [4.113, 4.438, 7.814], [4.101, 5.761, 15.396], [6.049, 7.687, 5.826], [8.091, 4.444, 12.537], [2.629, 0.649, 5.445], [8.224, 9.341, 10.008], [8.118, 8.425, 13.827], [6.734, 9.429, 7.827], [9.28, 9.691, 7.642], [1.032, 0.646, 7.513], [7.57, 2.289, 10.966], [1.624, 2.865, 11.913], [9.668, 7.245, 11.161], [10.432, 10.447, 5.344], [4.257, 4.004, 6.257], [9.721, 2.352, 12.684], [1.767, 7.718, 13.411], [3.743, 9.258, 10.176], [1.342, 1.662, 14.298], [0.467, 5.274, 8.655], [3.266, 7.586, 12.784], [3.016, 0.028, 13.059], [3.044, 8.257, 11.325], [6.55, 6.152, 6.14], [5.39, 9.805, 23.844], [7.856, 8.386, 22.501], [2.84, 9.928, 23.957], [2.697, 4.679, 18.846], [1.34, 10.025, 20.329], [0.139, 1.257, 21.982], [10.398, 1.093, 19.939], [10.363, 9.956, 24.0], [9.692, 1.382, 23.647], [3.584, 3.296, 16.786], [0.009, 8.172, 21.894], [0.737, 3.235, 17.565], [9.459, 4.719, 23.514], [0.309, 6.96, 15.225], [9.35, 2.994, 19.605], [9.176, 6.085, 19.912], [8.344, 4.561, 17.743], [0.198, 4.749, 21.894], [2.951, 6.586, 23.885], [7.88, 4.534, 22.33], [5.738, 1.687, 19.956], [0.455, 3.045, 23.794], [8.324, 6.412, 23.975], [6.611, 9.99, 22.274], [9.414, 9.099, 16.356], [1.926, 0.744, 17.93], [5.181, 5.079, 21.85], [4.392, 5.036, 19.914], [5.419, 1.33, 22.038], [5.677, 8.321, 19.543], [4.095, 8.268, 23.396], [1.785, 3.041, 22.268], [0.559, 9.804, 17.204], [2.608, 8.295, 21.981], [1.496, 9.992, 22.351], [7.04, 2.031, 18.179], [4.147, 1.082, 23.648], [3.821, 10.139, 17.46], [9.086, 10.193, 20.451], [9.517, 8.061, 23.552], [0.264, 6.471, 23.856], [5.373, 8.293, 21.705], [2.685, 4.833, 22.04], [5.528, 9.091, 17.525], [5.672, 1.772, 24.656], [7.699, 4.59, 19.712], [9.757, 0.761, 17.968], [8.542, 2.991, 24.356], [6.821, 6.36, 22.458], [9.3, 2.805, 17.527], [7.93, 0.902, 22.926], [1.473, 6.641, 20.279], [4.214, 4.969, 23.55], [9.248, 8.234, 20.066], [7.24, 9.535, 14.564], [4.062, 7.01, 19.445], [6.626, 6.348, 20.323], [3.371, 3.046, 23.719], [0.465, 5.881, 17.62], [6.087, 1.431, 15.68], [7.998, 6.911, 14.447], [5.443, 6.798, 23.832], [2.625, 1.177, 22.127], [1.578, 6.496, 22.287], [5.524, 3.069, 17.052], [6.848, 3.06, 20.748], [5.903, 4.324, 24.336], [4.085, 2.925, 20.083], [2.677, 2.592, 18.524], [6.371, 10.225, 20.238], [2.304, 8.294, 19.51], [6.732, 2.839, 23.416], [9.103, 6.764, 16.985], [3.361, 6.461, 10.083], [7.498, 10.276, 16.99], [0.546, 4.83, 19.497], [7.505, 8.332, 12.273], [3.45, 0.325, 15.581], [2.049, 5.109, 16.152], [5.586, 5.873, 13.992], [0.112, 8.464, 18.676], [4.564, 1.428, 18.149], [7.716, 8.29, 18.775], [4.532, 8.153, 13.606], [0.678, 4.189, 14.01], [2.334, 8.676, 17.486], [9.868, 5.881, 12.938], [5.318, 10.325, 13.094], [7.179, 2.099, 13.395], [9.746, 8.675, 13.576], [8.626, 2.185, 15.679], [3.914, 9.54, 19.48]]}, "structure_after_r2SCAN": {"cell_angstrom": [10.5, 10.5, 30.0], "elements": "Si Si O O Si O Si O Si Si O O O O O O Si O O Si O O Si O O O O O Si O O O O Si O O Si Si O O Si O Si Si O O Si Si O O O O O O Si O O O O O O O Si O O Si O Si Si O O Si O O O O O O Hf O Hf O O O Hf O O O O O O O Hf O O Hf O O O Hf O Hf Hf Hf Hf O Hf O Hf Hf O Hf O O O O O Hf O O Hf Hf O O Hf Hf O O O O O O O O O Hf Hf O O O Hf O Hf Hf Pm Lu Pm Lu O O Pm Pm O O O O O O Pm Pm O O O O", "tags": "01010000111000011101111001001111111001100001110001010110001110011110111022211112211121111122122211112122122121122121211221212111121112221121111211111111111111111111", "positions_angstrom": [[4.026, 0.804, 6.313], [7.92, 2.913, 12.381], [7.85, 9.579, 5.467], [7.347, 6.772, 10.113], [6.425, 9.243, 6.225], [7.815, 1.216, 8.681], [9.622, 6.257, 6.142], [5.628, 2.714, 8.961], [6.66, 2.478, 14.889], [1.664, 3.244, 10.376], [0.371, 4.167, 9.934], [0.784, 2.546, 5.622], [5.471, 4.987, 5.674], [0.204, 5.222, 5.442], [9.85, 6.064, 7.761], [3.411, 6.145, 12.537], [7.213, 2.558, 9.397], [2.238, 9.926, 9.706], [6.724, 6.075, 7.734], [6.888, 5.548, 9.224], [7.726, 4.116, 9.134], [3.212, 3.956, 10.205], [0.433, 2.916, 13.241], [9.876, 7.841, 5.796], [8.093, 5.905, 5.633], [5.217, 4.592, 18.457], [2.8, 4.302, 5.562], [1.184, 4.244, 7.635], [0.212, 8.386, 14.394], [4.626, 10.219, 11.092], [1.526, 6.318, 9.234], [1.94, 1.961, 9.469], [0.727, 9.818, 15.063], [4.558, 3.89, 9.245], [5.395, 5.15, 9.894], [3.598, 0.368, 7.847], [8.024, 10.09, 8.591], [8.142, 7.961, 10.909], [5.927, 3.916, 15.226], [4.524, 2.376, 6.157], [1.084, 0.961, 5.926], [5.212, 10.276, 5.841], [9.383, 9.387, 6.037], [1.866, 0.472, 14.446], [0.81, 2.855, 20.148], [4.216, 8.092, 9.389], [1.238, 4.073, 6.023], [2.177, 0.593, 8.636], [4.113, 4.438, 7.814], [3.606, 5.913, 15.635], [6.049, 7.687, 5.826], [7.747, 4.481, 12.634], [2.629, 0.649, 5.445], [8.213, 9.335, 10.018], [7.695, 8.516, 13.844], [6.734, 9.429, 7.827], [9.28, 9.691, 7.642], [1.032, 0.646, 7.513], [7.464, 2.32, 10.954], [1.448, 2.944, 11.948], [9.482, 7.228, 11.372], [10.432, 10.447, 5.344], [4.257, 4.004, 6.257], [9.454, 2.467, 12.695], [1.435, 7.829, 13.492], [3.613, 9.258, 10.317], [0.963, 1.82, 14.32], [0.467, 5.274, 8.655], [2.944, 7.678, 12.905], [2.606, 0.09, 13.117], [2.805, 8.268, 11.408], [6.55, 6.152, 6.14], [4.815, 9.96, 23.797], [7.28, 8.54, 22.455], [2.265, 10.083, 23.911], [2.174, 4.826, 18.759], [0.773, 10.148, 20.296], [-0.443, 1.422, 21.92], [9.899, 1.243, 19.85], [9.788, 10.111, 23.954], [9.116, 1.537, 23.601], [3.003, 3.377, 16.711], [-0.578, 8.303, 21.842], [0.2, 3.396, 17.464], [8.884, 4.874, 23.468], [-0.137, 7.053, 15.233], [8.792, 3.208, 19.489], [8.628, 6.261, 19.732], [7.801, 4.76, 17.58], [-0.385, 4.918, 21.843], [2.376, 6.741, 23.838], [7.305, 4.689, 22.284], [5.182, 1.852, 19.908], [-0.12, 3.2, 23.747], [7.749, 6.566, 23.928], [6.036, 10.145, 22.228], [8.867, 9.227, 16.342], [1.297, 0.906, 18.018], [4.612, 5.24, 21.799], [3.856, 5.179, 19.846], [4.844, 1.484, 21.992], [5.139, 8.477, 19.492], [3.52, 8.423, 23.349], [1.21, 3.196, 22.222], [-0.003, 9.966, 17.16], [2.032, 8.45, 21.935], [0.921, 10.146, 22.304], [6.46, 2.14, 18.059], [3.572, 1.237, 23.602], [3.289, 10.284, 17.487], [8.559, 10.371, 20.384], [8.942, 8.216, 23.506], [-0.311, 6.626, 23.81], [4.806, 8.44, 21.656], [2.11, 4.988, 21.994], [5.017, 9.314, 17.493], [5.097, 1.927, 24.609], [7.166, 4.758, 19.564], [9.154, 0.923, 17.893], [7.967, 3.146, 24.31], [6.246, 6.515, 22.411], [8.766, 2.978, 17.439], [7.355, 1.056, 22.88], [0.924, 6.785, 20.239], [3.639, 5.124, 23.503], [8.684, 8.427, 20.02], [6.803, 9.655, 14.531], [3.523, 7.161, 19.388], [6.072, 6.498, 20.245], [2.796, 3.201, 23.672], [0.033, 6.053, 17.604], [5.562, 1.47, 15.549], [7.521, 7.032, 14.561], [4.868, 6.953, 23.785], [2.05, 1.332, 22.08], [1.003, 6.65, 22.24], [4.952, 3.179, 16.951], [6.3, 3.24, 20.626], [5.328, 4.479, 24.289], [3.52, 3.088, 20.069], [2.132, 2.744, 18.486], [5.82, 10.38, 20.199], [1.752, 8.421, 19.472], [6.157, 2.994, 23.37], [8.687, 6.958, 17.054], [3.314, 6.432, 10.238], [6.987, 10.416, 16.92], [0.008, 4.985, 19.446], [7.224, 8.331, 12.259], [2.938, 0.476, 15.638], [1.549, 5.193, 16.172], [5.124, 6.05, 14.244], [-0.451, 8.606, 18.622], [3.99, 1.598, 18.131], [7.186, 8.468, 18.686], [4.187, 8.273, 13.752], [0.363, 4.364, 13.966], [1.785, 8.869, 17.466], [9.345, 5.965, 13.18], [4.874, 10.425, 13.285], [6.801, 2.115, 13.317], [9.326, 8.746, 13.628], [8.079, 2.31, 15.627], [3.365, 9.675, 19.477]]}, "notes_on_the_results": {"known_limit": "Where our DFT code holds a lanthanide's 4f shell in the core, it uses pslibrary's PAW files with an added f projector. That projector was set by agreement with VASP, so a repeat in VASP isn't wholly independent. "}, "run_times": ["melt and quench of 2 cells with the learned potential PET-MAD, 64 runs (164 atoms): 3,929 to 6,379 s each on 4 vCPUs (AMD EPYC).", "r²SCAN relaxation in our DFT code, 128 runs (164 atoms): 197 to 1,053 s each on 16 vCPUs (AMD EPYC, Intel Xeon).", "HSE06 single point in our DFT code, 4 runs (164 atoms): 778 to 956 s each on 16 vCPUs (AMD EPYC, Intel Xeon)."]}